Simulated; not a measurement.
{"formula": "SrNiF5", "space_group": "C2/c", "property": "dielectric response", "method": {"name": "r²SCAN+U (U = 2.4 eV on Ni) finite displacements for the vibrations and the Born charges, by forces and Berry phases, and HSE06 perturbation theory for the electronic permittivity, at 0 K, in its magnetic order", "program": "dft", "known_error": "In our tests of this method on magnetic insulators in which HSE06 gave a value, most of them with a U, the electronic permittivity was typically 5% from the measured one (12 crystals, whose mean errors reached 10%), and the static one typically 7% (15, many measured at room temperature, whose mean errors reached 21%)."}, "notes": ["Perturbation theory here doesn't take r²SCAN with spin, so the electronic permittivity is HSE06's, on the same structure.", "The indices and the reflectance, at normal incidence, hold well below the gap and above the vibrations, and the polarisability is by Clausius and Mossotti's relation. A single permittivity is a mean over directions, and the single index and the reflectance follow from the mean electronic permittivity. The principal indices are listed lowest first, and the birefringence is their spread.", "Tensors have x along a and y in the plane of a and b, and a Born tensor is that of the atom at its site's listed position, with a row for each direction of the field. An element's sites are numbered in the structure's order.", "The listed frequencies are harmonic, at Γ and transverse, with each degenerate set given once, and a negative one is imaginary. Stability away from Γ wasn't calculated.", "The remaining notes are on the crystal's structure and ground state.", "In our tests on five chlorides and bromides, the gap in r²SCAN with a U was up to 1.5 eV too narrow. We have tested no fluoride, whose gap may be several eV too narrow.", "r²SCAN+U can choose the wrong magnetic order, or give one to a crystal that really has none."], "caution": "Some of these results are doubtful; see the notes after them.", "values": {"static_permittivity": 5.18, "electronic_permittivity": 2.33, "ionic_permittivity": 2.85, "refractive_index": 1.53, "principal_refractive_indices": [1.512, 1.521, 1.549], "birefringence": 0.037, "reflectance_below_the_gap": 0.044, "electronic_polarisability_Å3_per_formula_unit": 7.8, "static_permittivity_tensor": [[5.03, 0, -0.2], [0, 5.1, 0], [-0.2, 0, 5.41]], "electronic_permittivity_tensor": [[2.38, 0, 0.04], [0, 2.31, 0], [0.04, 0, 2.31]], "born_charges_e": [{"site": "Sr", "mean": 2.64, "tensor": [[2.72, 0, 0.12], [0, 2.75, 0], [0.15, 0, 2.46]]}, {"site": "Ni", "mean": 2.57, "tensor": [[2.56, -0.15, -0.04], [-0.06, 2.51, 0.09], [-0.05, 0.2, 2.63]]}, {"site": "F1", "mean": -1.11, "tensor": [[-0.73, 0, 0.61], [0, -0.91, 0], [0.61, 0, -1.69]]}, {"site": "F2", "mean": -1.06, "tensor": [[-0.55, -0.11, 0.23], [-0.09, -1.73, 0.11], [0.23, 0.12, -0.89]]}, {"site": "F3", "mean": -0.99, "tensor": [[-1.72, -0.14, -0.58], [-0.11, -0.45, -0.03], [-0.59, -0.03, -0.81]]}], "infrared_active_frequencies_cm-1": [120, 126, 138, 166, 172, 174, 211, 251, 256, 267, 290, 292, 305, 312, 320, 377, 386, 548, 549, 639, 659], "permittivity_that_each_adds": [0.19, 0.18, 0.08, 0.02, 0.59, 0.49, 0.01, 0.0, 0.11, 0.01, 0.0, 0.06, 0.01, 0.56, 0.0, 0.01, 0.11, 0.01, 0.2, 0.2, 0.0], "other_optical_frequencies_cm-1": [-22, 30, 31, 123, 139, 150, 178, 206, 244, 264, 266, 278, 311, 339, 432, 464, 585, 587], "highest_polar_longitudinal_frequency_cm-1": 718}, "structure": {"cell": {"a": 9.234, "b": 6.414, "c": 7.973, "beta": 115.95}, "sites": [["Sr", "4e", 0, 0.4496, 0.25], ["Ni", "4a", 0, 0, 0], ["F", "4e", 0, 0.0619, 0.25], ["F", "8f", 0.0154, 0.2833, 0.977], ["F", "8f", 0.2134, 0.0221, 0.6105]], "relaxed_in": "r²SCAN+U (U = 2.4 eV on Ni)", "starting_structure": "a calculated one, made by putting other elements into a structure from the Materials Project or the Crystallography Open Database and relaxing it with the learned potential PET-OMat"}, "ground_state": {"method": "r²SCAN+U", "program": "dft", "energy_above_hull_meV_per_atom": 31, "magnetic_order": "antiferromagnetic"}, "notes_on_the_results": {"notes": ["Of the 2.85 that the ions add to the mean permittivity, 0.59 comes from the vibration at 172 cm⁻¹ (kinetic energy 56% Sr and 37% F), 0.56 from that at 312 cm⁻¹ (60% F and 36% Ni) and 0.49 from that at 174 cm⁻¹ (46% Sr and 46% F).", "The lowest optical vibration's kinetic energy is 99% F, and the highest one's 62% F and 38% Ni.", "The lowest frequency is too near zero to tell whether the crystal would distort, since for such a vibration a real one under 29 cm⁻¹ can't be told from an imaginary one.", "By site, the lowest vibration's kinetic energy is 51% F3 and 47% F2.", "The structure's symmetry forbids piezoelectricity.", "For comparison, the crystal was relaxed again and calculated wholly in PBEsol, with a U of 6.2 eV on Ni. Its volume there is 0.3% smaller. Its gap on the k-mesh is then 1.78 eV. That gives a mean electronic permittivity of 2.61 and a static one of 5.73, with the lowest vibration at 12i cm⁻¹. That relaxation, and any run in PBEsol with phonons or Berry phases, count in this record's times, but not in its values.", "The remaining notes are on the crystal's structure and ground state.", "The crystal lies 31 meV per atom above another structure of this formula, one built by analogy with a form of BaMnF₅, in space group P2_12_12_1."]}, "run_times": {"this_property": ["r²SCAN+U finite-difference Γ-point phonons with their ground state (14 atoms, 75 k-points, spin-polarised): 9.1 min on 16 vCPUs (Intel Xeon).", "r²SCAN+U single point with Berry-phase polarisation, 22 runs (14 atoms, 5×5×5 k-mesh, spin-polarised): 15 to 45 s each on 16 vCPUs, summing to 12 min.", "HSE06 single point (14 atoms, 30 k-points, spin-polarised): 5.4 min on 16 vCPUs (Intel Xeon).", "HSE06 DFPT permittivity and Born charges with their ground state (14 atoms, 30 k-points, further k-points of its own for the field's response, spin-polarised): 12 min on 32 vCPUs (AMD EPYC).", "PBEsol+U single point, 4 runs (14 atoms, spin-polarised): from 10 s (30 k-points, light settings) to 16 s (48 k-points) on 4 vCPUs (AMD EPYC), summing to 55 s.", "PBEsol+U single point (14 atoms, 189 k-points, spin-polarised): 19 s on 16 vCPUs (AMD EPYC).", "PBEsol+U search for the lowest filling of the orbitals, 2 runs (14 atoms, 15 k-points, spin-polarised, light settings): 7 to 17 s each on 4 vCPUs (AMD EPYC).", "PBEsol+U relaxation (14 atoms, 48 k-points, spin-polarised, 7 steps): 19 s on 16 vCPUs (AMD EPYC).", "PBEsol+U single point with band energies, 3 runs (14 atoms, 189 k-points, spin-polarised): from 20 s (bands at 34 k-points) to 24 s (bands at 190 k-points) on 16 vCPUs (AMD EPYC), summing to 67 s.", "PBEsol+U DFPT Γ-point phonons, permittivity and Born charges with their ground state (14 atoms, 75 k-points, further k-points of its own for the field's response, spin-polarised): 3.1 min on 16 vCPUs (Intel Xeon).", "Together these used 15 vCPU-hours."]}}